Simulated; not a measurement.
{"material": "Fm-3m Ni(110) on R32 Ni₃Se₂(01-12)", "family": "joints between two conductors", "design": {"substrate": "Ni3Se2", "film": "Ni", "fit": 1}, "method": "One abrupt interface between two stoichiometric slabs in vacuum, at 0 K, with the film strained to the substrate. Indices are on the axes of each space group's standard setting. Each crystal was relaxed beforehand in r²SCAN+rVV10 in VASP. The learned potential PET-MAD ranked its faces and endings, and with D3 chose the arrangement, and but for magnetic metals and some other magnets set the film's thinning and inner displacements and each slab's far face, which DFT holds as they are. r²SCAN+rVV10 in our DFT code (PAW, 480 eV, dipole correction) relaxed up to 6 Å on each side of the interface, and the same atoms of each slab alone, for up to three pairs of endings. The values are those of the pair with the highest work of separation less the cost of its two cuts, which is the potential's less what the bare slabs gain in DFT.", "check_against_measurements": {"summary": "The works were compared with published values for 30 pairs. The 6 pairs of solid elements, whose values rest on estimated surface energies, were 0.27 J/m² off (root mean square), but the 24 of a metal on a carbide, nitride or boride, mostly measured as liquid drops and then raised by 28% (the median by which the solid metals' calculated surface energies exceed their liquids' measured surface tensions), were 1.3 J/m² too high on average, and their differences hardly beat predicting none (1.15 against 1.26 J/m²). The work functions of 41 faces, nearly all of elements, were 0.31 eV off, and 0.11 eV too low on average. Works between other compounds, and the distance, are unchecked. About a fifth of the library was added after this comparison: most of its magnets, ordered alloys and semimetals, every crystal of over 24 atoms, and those with Pr, Nd or a noble gas.", "properties": {"work of separation": {"bar": "missed, with an error in a change of 1.18 J/m², against a bar of 0.45 and 1.44 for predicting no change", "least_change_taken_as_resolved": "1.45 J/m²"}, "contact potential": {"bar": "missed, with an error in a change of 0.41 eV, against a bar of 0.30 and 0.82 for predicting no change", "least_change_taken_as_resolved": "0.45 eV"}}}, "warnings": ["Nothing tests how far the two crystals would react in time, or whether this interface could be grown. Other faces, endings or oxygen contents can give very different values."], "caution": "Some of these results are doubtful; see the notes after them.", "substrate": {"formula": "Ni3Se2", "space_group": "R32", "lattice_lengths_A": [5.96, 5.96, 7.173], "face": "(01-12)", "cells_in_the_ending": 1, "outer_planes_before_relaxing": "Se, Ni at 0.8 Å, Ni at 1.5 Å, Ni at 2.3 Å (the cut goes through a plane of Se₂, and leaves it partly filled, with Se)", "on_the_relaxed_bare_face": "each element's outermost atom lies at a depth of 0.0 Å for Se and 0.8 Å for Ni", "bare_work_function_eV": 4.9}, "film": {"formula": "Ni", "space_group": "Fm-3m", "lattice_lengths_A": [3.469, 3.469, 3.469], "face": "(110)", "cells_in_the_ending": 1, "outer_planes_before_relaxing": "Ni, Ni at 1.2 Å, Ni at 2.5 Å", "note": "The lattice lengths are the unstrained crystal's, and the bare levels the strained film's.", "bare_work_function_eV": 4.31}, "fit": "3 cells of Ni(110) on 1 of Ni₃Se₂(01-12), with [1-1-2] along [01-1-1], in 25.0 Å² and 50 atoms; the film is strained by −0.8% and −1.4% in the plane and +1.2% along its normal", "values": {"work_of_separation_J_per_m2": 3.0, "shortest_distance_across_A": 2.35, "contact_potential_eV": -0.59}, "standard_errors": {}, "definitions": {"work_of_separation_J_per_m2": "The energy to part the interface into two relaxed slabs, with the film still strained.", "shortest_distance_across_A": "The shortest distance between an atom of the substrate and one of the film.", "contact_potential_eV": "The film's work function less the substrate's, on the bare faces that join."}, "search": ["the learned potential PET-MAD, with D3's dispersion, relaxed 32 placings, and has a work of separation of 3.69 J/m² for this one", "Ni₃Se₂ ends, before relaxing and in one cell of its face, in Se, Ni at 0.8 Å, Ni at 1.5 Å, Ni at 2.3 Å (the cut goes through a plane of Se₂, and leaves it partly filled, with Se)", "in the search, ferromagnetic Ni kept its bulk's structure throughout"], "other_endings": [], "bonding": "shortest distance across 2.35 Å (Ni–Se, the film's atom first); contacts within 1.17 times their covalent radii and 0.7 Å of both atoms' shortest: Ni–Se 20.0 per nm² at 2.35–2.47 Å, Ni–Ni 44.1 per nm² at 2.42–2.66 Å", "structure": {"cell_A": [[4.19, 0.0, 0.0], [0.0, 5.96, 0.0], [0.0, 0.0, 38.4]], "symbols": "Se Ni Ni Ni Se Se Ni Ni Ni Se Se Ni Ni Ni Se Se Ni Ni Ni Se Ni Ni Ni Ni Ni Ni Ni Ni Ni Ni Ni Ni Ni Ni Ni Ni Ni Ni Ni Ni Ni Ni Ni Ni Ni Ni Ni Ni Ni Ni", "substrate_atoms": 20, "positions_from_the_learned_potential_A": [[0.77, 2.92, 7.42], [2.86, 3.39, 8.25], [4.18, 1.53, 9.09], [0.85, 3.78, 9.65], [1.01, 5.95, 10.34], [2.95, 2.99, 10.49], [3.07, 0.75, 11.16], [4.09, 4.49, 11.88], [0.96, 0.74, 12.6], [1.01, 2.98, 13.31], [3.03, 0.0, 13.41], [3.09, 3.72, 14.09], [4.16, 1.5, 14.81], [0.97, 3.72, 15.63], [0.97, 0.02, 16.26], [3.07, 2.89, 16.31], [3.09, 0.72, 17.17], [3.84, 2.81, 18.51], [1.05, 0.84, 18.52], [2.54, 4.81, 18.72], [2.48, 4.79, 30.98], [0.39, 4.79, 29.74], [2.48, 4.79, 28.5], [3.18, 0.82, 27.25], [2.48, 4.79, 26.01], [0.39, 4.79, 24.77], [2.48, 4.79, 23.53], [0.39, 4.79, 22.29], [2.48, 4.79, 21.05], [0.39, 4.79, 19.81], [3.88, 2.81, 30.98], [1.78, 2.81, 29.74], [3.88, 2.81, 28.5], [0.39, 4.79, 27.25], [3.88, 2.81, 26.01], [1.78, 2.81, 24.77], [3.88, 2.81, 23.53], [1.78, 2.81, 22.29], [3.88, 2.81, 21.05], [1.78, 2.81, 19.81], [1.09, 0.82, 30.98], [3.18, 0.82, 29.74], [1.09, 0.82, 28.5], [1.78, 2.81, 27.25], [1.09, 0.82, 26.01], [3.18, 0.82, 24.77], [1.09, 0.82, 23.53], [3.18, 0.82, 22.29], [1.09, 0.82, 21.05], [3.18, 0.82, 19.81]], "relaxed_positions_A": [[0.77, 2.92, 7.42], [2.86, 3.39, 8.25], [4.18, 1.53, 9.09], [0.85, 3.78, 9.65], [1.01, 5.95, 10.34], [2.95, 2.99, 10.49], [3.07, 0.75, 11.16], [4.09, 4.49, 11.88], [0.96, 0.74, 12.6], [1.01, 2.98, 13.31], [3.03, 0.0, 13.41], [3.1, 3.73, 14.09], [4.15, 1.51, 14.79], [0.97, 3.71, 15.6], [0.97, 0.02, 16.24], [3.08, 2.88, 16.3], [3.08, 0.72, 17.16], [3.83, 2.8, 18.54], [1.04, 0.82, 18.55], [2.55, 4.82, 18.73], [2.48, 4.79, 30.98], [0.39, 4.79, 29.74], [2.48, 4.79, 28.5], [3.18, 0.82, 27.26], [2.48, 4.79, 26.01], [0.39, 4.79, 24.78], [2.48, 4.79, 23.56], [0.39, 4.79, 22.34], [2.49, 4.79, 21.14], [0.42, 4.76, 19.84], [3.88, 2.8, 30.98], [1.78, 2.8, 29.74], [3.88, 2.8, 28.5], [0.39, 4.79, 27.26], [3.88, 2.8, 26.01], [1.78, 2.8, 24.78], [3.87, 2.8, 23.54], [1.78, 2.8, 22.31], [3.88, 2.79, 21.06], [1.76, 2.76, 19.83], [1.08, 0.82, 30.98], [3.18, 0.82, 29.74], [1.08, 0.82, 28.5], [1.78, 2.8, 27.26], [1.08, 0.82, 26.01], [3.18, 0.82, 24.78], [1.09, 0.82, 23.55], [3.17, 0.82, 22.31], [1.06, 0.81, 21.07], [3.18, 0.84, 19.82]], "largest_force_eV_per_A": 0.027}, "notes_on_the_results": {"warnings": ["The joined cell has rearranged, moving an atom of Ni in Ni₃Se₂ by 1.9 Å, and another search could end elsewhere."]}, "run_times": ["structure search with the learned potential PET-MAD and D3 (50 atoms): 119 s on 16 vCPUs (AMD EPYC).", "r²SCAN+rVV10 relaxation of a slab in our DFT code, 3 runs (20 to 50 atoms): 56 to 505 s each on 16 vCPUs (AMD EPYC, Intel Xeon).", "r²SCAN+rVV10 single point of a slab in our DFT code, 3 runs (20 to 50 atoms): 54 to 334 s each on 16 vCPUs (AMD EPYC, Intel Xeon)."]}